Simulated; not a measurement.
{"formula": "Bi4Si3O12", "space_group": "I-43d", "property": "the elastic constants, and the bulk, shear and Young's moduli", "method": {"name": "small strains, starting from the crystal as relaxed in BLYP", "program": "our DFT code", "run_in": "BLYP", "as_run": ["Our DFT code strained the relaxed crystal, in BLYP."], "in_general": "The cell is strained slightly along each independent direction, its atoms are relaxed, and the elastic constants are read from the stresses, in the ground state's own method and magnetic order. The moduli are Hill's means for a dense polycrystal at 0 K. They say how a perfect crystal gives at first, and nothing of when it yields or breaks. Our DFT code, VASP or ABINIT gives the forces and stresses, and our own scripts fit the constants to them. Outside our DFT code they also relax the atoms, and they correct VASP's stress for its cutoff."}, "notes": ["Our DFT code strained the relaxed crystal, in BLYP."], "values": {"bulk_modulus_in_GPa": 46, "shear_modulus_in_GPa": 45, "Young's_modulus_in_GPa": 102}, "structure": {"cell": {"a": 10.612}, "sites": [["Bi", "16c", 0.0889, 0.0889, 0.0889], ["Si", "12a", 0.375, 0, 0.25], ["O", "48e", 0.0401, 0.1166, 0.6917]], "relaxed_in": "BLYP", "starting_structure": "a measured one from the Crystallography Open Database"}, "notes_on_the_results": {"notes": ["Elastic constants in GPa (atoms relaxed under strains of about 1%): C₁₁ = 108, C₁₂ = 15.4, C₄₄ = 44.5.", "A polycrystal, by Hill's mean: bulk modulus 46.3 GPa, shear modulus 45.2 GPa, Young's modulus 102 GPa, Poisson's ratio 0.13."]}, "run_times": {"this_calculation": ["Our DFT code, BLYP relaxation in a fixed cell for the elastic constants, 3 runs (38 atoms, 32 k-points): from 5 s (1 step) to 53 s (8 steps) on 16 vCPUs (AMD EPYC), summing to 1.7 min."]}}